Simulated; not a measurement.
{"material": "amorphous SiO₂/largely crystalline HfO₂ with an oxide layer of 50% Be and 50% V, at 10.9×10¹⁴ cations/cm²", "family": "thinner and thicker dipole layers between amorphous silica and largely crystalline hafnia", "design": {"dopant": "V", "codopant": "Be", "share": 50, "cations": 12}, "added_cations_1e14_per_cm2": {"Be": 5.44, "V": 5.44}, "method": "Learned potentials made this structure. NEP89 quenched the two films, and PET-MAD relaxed them, and then, with every mass set to 25 u, melted the middle of the stack at 5000 K, held it at 3200 K for 4.5 ps, cooled it to 1400 K in 9 ps and then to 100 K, and relaxed it. r²SCAN at 500 eV (PAW, Γ point, dipole correction) then relaxed it for up to 12 steps, towards 0.12 eV/Å. Atoms tagged 0 stayed where the potentials put them, and those tagged 2 moved as one body. The undoped stacks' and crystalline oxides' values were calculated beforehand in the DFT code, with the same PAW files. A threshold shift is the vacuum step of a blank, which is the same stack with a layer of HfO₂, less this stack's. The blank's layer has as many cations as this one. What HSE06 adds to the blank is taken from a blank with eight. No cell was tested for whether bonds still join the silica to the hafnia.", "check_against_measurements": "At this dose the method failed its check. With La, Al and Y, mean shifts from the blank were 0.37 V off, where predicting no shift gives 0.29, though the three came out in the measured order. From the stack with no layer, which wasn't the check's zero, they were 0.20 V off. The measured values were interpolated or scaled from other doses, and the other elements and quantities are unchecked at this one. No measured shift was compared for Be. No measured shift was compared for V.", "limits": "There is no silicon channel, gate metal or fixed charge, and the layer was put at the interface by hand. The potentials have no explicit long-range electrostatics. PET-MAD's energies favour large dipoles more than r²SCAN's do, so it probably exaggerates differences between layers. The slab's free faces can set its gap. The melt's height is fixed by an assumed volume for each oxide, which the added thickness mostly repeats.", "note": "This is one small glass. Its step scatters from glass to glass by 0.6 to 1.2 V, depending on the layer, so only the mean of many is a prediction. A state's shares are as the DFT code divides it among the atoms, and another division would give other shares.", "zero_of_the_shifts": "The blank only adds HfO₂ to HfO₂, which should shift nothing, yet its vacuum step lies 0.41 ± 0.05 V from that of the stack with no layer, for an unknown cause. So the zero of these shifts is unsure by about that much, and those from the blank were mostly more negative than the measured ones. This layer's mean shift is negative from the blank and positive from the stack with no layer, so the calculation doesn't show which way it moves a threshold.", "threshold_shift_of_all_cells_V": {"mean": -0.042, "standard_error": 0.078, "cells": 124, "mean_from_the_stack_with_no_layer": 0.357}, "r2SCAN": {"vacuum_step_hafnia_less_silica_eV": -0.92, "slab_gap_eV": 1.661, "highest_filled_state_shares": {"Si": 0.0, "O": 0.96, "Hf": 0.04, "V": 0.0, "Be": 0.0}, "lowest_empty_state_shares": {"Si": 0.01, "O": 0.24, "Hf": 0.0, "V": 0.73, "Be": 0.02}, "threshold_shift_V": -0.932, "largest_force_left_eV_per_angstrom": 0.109, "dopants": {"Be": {"effective_coordination_number": 3.21, "oxygen_bond_angstrom": 1.574, "share_of_its_oxygens_on_Si": 0.17, "share_of_its_oxygens_on_Hf": 0.39}, "V": {"effective_coordination_number": 3.84, "oxygen_bond_angstrom": 1.72, "share_of_its_oxygens_on_Si": 0.26, "share_of_its_oxygens_on_Hf": 0.35}}, "Si_O_Si_bridges": 43, "oxygens_on_one_Si": 11, "O_O_bonds": 0}, "structure_from_the_learned_potentials": {"cell_angstrom": [10.5, 10.5, 30.0], "elements": "Si O O O O O O Si O Si O O Si O Si Si O O O O O O O Si O Si Si Si O Si O O Si O Si O O O Si Si O O O O O O Si Si O O O O O O Si Si O O O O O Si Si O O O O Si O Si O Si Hf O O Hf O O Hf Hf Hf O O Hf O O Hf O O O O O O Hf Hf O O Hf O O O O O O O O Hf O O Hf O O Hf Hf O O Hf O O O O O O Hf O Hf O O O Hf O O O Hf Hf Hf Hf O O O O O Hf Hf V O O O V O O O O O V Be Be O O O Be O O V O Be O O O O V Be Be O O O V", "tags": "111010101010111010011001010101100011111010010110000111001101001101000001211112221112221121212212111211121112221221221211222121111212212121212222111111111111111111111111111111111", "positions_angstrom": [[8.195, 3.24, 11.504], [2.796, 10.219, 11.308], [2.948, 7.716, 17.245], [4.388, 4.452, 6.166], [2.705, 7.74, 12.046], [7.135, 4.186, 6.099], [1.584, 1.95, 11.783], [8.097, 5.47, 6.474], [8.312, 0.03, 10.991], [2.338, 1.19, 5.91], [6.242, 1.236, 9.912], [5.652, 2.505, 7.543], [5.976, 7.569, 9.666], [7.071, 6.406, 10.01], [10.071, 4.997, 12.753], [0.326, 8.301, 8.535], [8.521, 8.096, 11.805], [5.387, 7.601, 8.144], [7.51, 8.94, 7.077], [5.942, 10.321, 12.283], [1.092, 5.986, 16.252], [2.685, 3.723, 7.878], [7.8, 0.941, 7.668], [0.549, 2.886, 10.989], [9.202, 10.196, 5.522], [6.892, 0.764, 11.323], [0.176, 9.542, 5.853], [0.077, 6.079, 17.604], [9.549, 5.746, 5.774], [3.007, 1.334, 11.268], [8.547, 4.526, 12.43], [5.148, 8.707, 5.882], [6.307, 1.23, 8.315], [0.181, 9.492, 7.467], [1.898, 8.867, 11.206], [4.27, 5.639, 12.559], [9.456, 8.465, 9.409], [4.821, 7.524, 10.752], [7.348, 5.068, 9.177], [5.132, 10.328, 6.138], [2.452, 4.654, 14.271], [1.743, 5.409, 5.938], [5.978, 4.854, 8.38], [0.59, 4.389, 11.642], [0.517, 6.892, 7.745], [3.296, 1.78, 9.722], [4.225, 7.182, 12.216], [0.481, 6.482, 6.171], [0.49, 7.967, 5.385], [2.345, 2.781, 5.453], [3.814, 0.568, 5.593], [6.864, 8.9, 9.848], [1.534, 8.499, 9.641], [9.54, 2.401, 11.219], [2.765, 4.144, 6.308], [6.256, 7.944, 6.813], [7.644, 3.8, 10.1], [5.104, 7.957, 13.428], [8.501, 5.274, 8.05], [4.138, 1.975, 12.174], [6.557, 0.323, 5.475], [7.849, 10.387, 6.406], [8.353, 8.988, 10.463], [0.483, 9.027, 12.003], [1.267, 0.123, 5.281], [0.912, 2.787, 9.422], [5.297, 0.058, 7.764], [2.272, 2.344, 8.624], [1.971, 1.234, 7.494], [5.749, 4.013, 6.989], [7.004, 6.656, 6.194], [9.863, 8.095, 12.696], [10.001, 2.219, 24.284], [4.544, 7.536, 20.851], [4.657, 3.926, 20.672], [0.585, 5.57, 20.639], [7.11, 2.615, 18.944], [3.603, 3.968, 24.711], [2.16, 7.466, 23.189], [4.751, 5.716, 24.277], [3.262, 3.944, 19.123], [6.921, 5.741, 19.053], [4.032, 5.808, 19.15], [9.999, 5.718, 24.292], [6.001, 5.717, 22.692], [6.043, 0.466, 24.658], [0.712, 2.132, 20.55], [2.128, 0.732, 21.008], [8.851, 7.469, 24.719], [5.023, 8.851, 15.666], [8.854, 0.475, 24.719], [0.078, 0.876, 17.13], [8.852, 3.967, 24.714], [4.75, 9.214, 24.282], [10.342, 9.629, 18.391], [0.75, 9.212, 22.707], [4.185, 9.254, 19.12], [8.31, 4.208, 19.365], [1.975, 3.953, 20.875], [0.794, 3.97, 24.657], [7.083, 7.525, 21.054], [9.196, 6.032, 20.375], [4.796, 0.541, 20.732], [3.278, 9.215, 22.895], [6.591, 8.645, 18.728], [1.818, 7.182, 20.95], [2.998, 7.585, 19.366], [8.53, 2.22, 22.895], [0.794, 0.468, 24.657], [7.416, 7.468, 23.185], [0.648, 8.956, 16.542], [3.602, 7.466, 24.71], [10.001, 9.218, 24.294], [5.598, 5.768, 20.606], [8.529, 9.22, 22.908], [3.275, 5.717, 22.894], [6.444, 9.541, 16.908], [0.757, 2.217, 22.702], [1.883, 2.217, 18.768], [7.324, 0.468, 20.991], [0.749, 5.721, 22.705], [3.281, 2.215, 22.9], [6.044, 3.973, 24.657], [5.91, 2.268, 20.571], [3.603, 0.464, 24.713], [5.714, 9.189, 20.559], [1.676, 9.387, 19.036], [4.51, 2.256, 18.85], [1.917, 1.423, 15.134], [7.417, 0.47, 23.191], [1.359, 5.661, 18.724], [8.528, 5.72, 22.904], [6.042, 7.463, 24.653], [8.191, 7.407, 19.339], [7.414, 3.97, 23.185], [3.244, 0.513, 19.346], [4.749, 2.217, 24.29], [9.902, 0.865, 19.759], [6.003, 2.223, 22.707], [2.791, 0.32, 17.195], [0.793, 7.469, 24.667], [6.004, 9.213, 22.7], [2.165, 3.966, 23.184], [2.166, 0.466, 23.186], [2.312, 9.101, 16.535], [4.633, 3.478, 14.306], [3.48, 4.085, 16.999], [6.07, 0.812, 17.303], [8.698, 8.049, 15.615], [6.902, 10.208, 14.717], [9.492, 8.643, 14.168], [2.596, 9.337, 14.875], [8.974, 9.183, 19.846], [8.536, 9.23, 16.942], [4.808, 4.294, 15.946], [4.525, 2.094, 13.604], [3.829, 4.616, 13.514], [5.04, 5.925, 15.532], [4.405, 0.678, 14.339], [9.365, 6.688, 16.223], [5.44, 7.403, 15.024], [0.974, 3.345, 16.521], [10.343, 6.564, 12.822], [1.176, 4.565, 15.317], [9.95, 3.676, 20.422], [6.0, 2.261, 17.802], [7.159, 4.007, 21.103], [7.101, 7.602, 15.355], [10.133, 7.475, 18.406], [7.17, 2.16, 12.14], [1.478, 1.656, 16.774], [8.677, 0.104, 20.35], [2.937, 0.325, 14.74], [10.304, 4.417, 14.266], [9.5, 4.896, 17.897], [6.039, 3.52, 16.745], [5.527, 9.806, 13.958]]}, "structure_after_r2SCAN": {"cell_angstrom": [10.5, 10.5, 30.0], "elements": "Si O O O O O O Si O Si O O Si O Si Si O O O O O O O Si O Si Si Si O Si O O Si O Si O O O Si Si O O O O O O Si Si O O O O O O Si Si O O O O O Si Si O O O O Si O Si O Si Hf O O Hf O O Hf Hf Hf O O Hf O O Hf O O O O O O Hf Hf O O Hf O O O O O O O O Hf O O Hf O O Hf Hf O O Hf O O O O O O Hf O Hf O O O Hf O O O Hf Hf Hf Hf O O O O O Hf Hf V O O O V O O O O O V Be Be O O O Be O O V O Be O O O O V Be Be O O O V", "tags": "111010101010111010011001010101100011111010010110000111001101001101000001211112221112221121212212111211121112221221221211222121111212212121212222111111111111111111111111111111111", "positions_angstrom": [[8.234, 3.245, 11.517], [2.872, 10.182, 11.247], [3.054, 7.662, 17.201], [4.388, 4.452, 6.166], [2.75, 7.714, 12.028], [7.135, 4.186, 6.099], [1.612, 1.876, 11.755], [8.097, 5.47, 6.474], [8.347, 0.05, 10.961], [2.338, 1.19, 5.91], [6.256, 1.245, 9.912], [5.652, 2.505, 7.543], [5.997, 7.581, 9.653], [7.081, 6.413, 10.004], [10.152, 4.981, 12.742], [0.326, 8.301, 8.535], [8.564, 8.13, 11.819], [5.387, 7.601, 8.144], [7.51, 8.94, 7.077], [5.991, 10.304, 12.259], [1.206, 5.95, 16.241], [2.685, 3.723, 7.878], [7.8, 0.941, 7.668], [0.582, 2.844, 10.994], [9.202, 10.196, 5.522], [6.925, 0.772, 11.313], [0.176, 9.542, 5.853], [0.163, 6.026, 17.569], [9.549, 5.746, 5.774], [3.049, 1.301, 11.233], [8.621, 4.514, 12.453], [5.148, 8.707, 5.882], [6.307, 1.23, 8.315], [0.181, 9.492, 7.467], [1.963, 8.838, 11.16], [4.362, 5.613, 12.494], [9.473, 8.453, 9.419], [4.833, 7.546, 10.719], [7.352, 5.07, 9.181], [5.132, 10.328, 6.138], [2.578, 4.674, 14.235], [1.743, 5.409, 5.938], [5.978, 4.854, 8.38], [0.661, 4.343, 11.644], [0.517, 6.892, 7.745], [3.318, 1.784, 9.699], [4.279, 7.165, 12.184], [0.481, 6.482, 6.171], [0.49, 7.967, 5.385], [2.345, 2.781, 5.453], [3.814, 0.568, 5.593], [6.893, 8.905, 9.841], [1.569, 8.48, 9.604], [9.567, 2.392, 11.226], [2.765, 4.144, 6.308], [6.256, 7.944, 6.813], [7.679, 3.826, 10.122], [5.177, 7.928, 13.383], [8.501, 5.274, 8.05], [4.172, 1.945, 12.144], [6.557, 0.323, 5.475], [7.849, 10.387, 6.406], [8.377, 9.0, 10.464], [0.549, 9.024, 11.948], [1.267, 0.123, 5.281], [0.915, 2.761, 9.422], [5.297, 0.058, 7.764], [2.272, 2.344, 8.624], [1.971, 1.234, 7.494], [5.749, 4.013, 6.989], [7.004, 6.656, 6.194], [9.942, 8.094, 12.656], [10.062, 2.145, 24.234], [4.621, 7.467, 20.805], [4.73, 3.853, 20.623], [0.655, 5.493, 20.601], [7.198, 2.537, 18.89], [3.664, 3.894, 24.66], [2.222, 7.392, 23.139], [4.812, 5.642, 24.226], [3.353, 3.878, 19.08], [7.0, 5.668, 18.996], [4.12, 5.741, 19.1], [10.06, 5.644, 24.242], [6.062, 5.643, 22.642], [6.104, 0.392, 24.608], [0.797, 2.066, 20.498], [2.205, 0.663, 20.95], [8.912, 7.395, 24.669], [5.133, 8.803, 15.602], [8.916, 0.401, 24.668], [0.16, 0.839, 17.101], [8.913, 3.893, 24.664], [4.811, 9.14, 24.232], [10.422, 9.571, 18.36], [0.812, 9.138, 22.657], [4.265, 9.19, 19.081], [8.392, 4.133, 19.302], [2.05, 3.882, 20.825], [0.855, 3.896, 24.607], [7.157, 7.449, 20.998], [9.269, 5.953, 20.327], [4.876, 0.479, 20.683], [3.34, 9.141, 22.845], [6.671, 8.569, 18.668], [1.892, 7.109, 20.906], [3.079, 7.516, 19.338], [8.591, 2.146, 22.845], [0.856, 0.394, 24.607], [7.477, 7.394, 23.135], [0.728, 8.891, 16.507], [3.664, 7.392, 24.659], [10.063, 9.144, 24.244], [5.677, 5.698, 20.554], [8.59, 9.146, 22.858], [3.336, 5.643, 22.843], [6.564, 9.478, 16.864], [0.818, 2.143, 22.651], [1.971, 2.153, 18.714], [7.401, 0.397, 20.932], [0.81, 5.647, 22.655], [3.342, 2.141, 22.85], [6.105, 3.899, 24.607], [5.997, 2.198, 20.518], [3.664, 0.39, 24.663], [5.793, 9.122, 20.51], [1.76, 9.314, 18.979], [4.611, 2.193, 18.784], [1.932, 1.297, 15.066], [7.478, 0.396, 23.14], [1.438, 5.614, 18.692], [8.589, 5.646, 22.854], [6.104, 7.389, 24.603], [8.269, 7.329, 19.294], [7.475, 3.896, 23.135], [3.334, 0.45, 19.301], [4.811, 2.143, 24.239], [9.98, 0.798, 19.714], [6.065, 2.149, 22.656], [2.881, 0.259, 17.143], [0.854, 7.395, 24.617], [6.065, 9.139, 22.65], [2.226, 3.892, 23.134], [2.227, 0.392, 23.136], [2.394, 9.033, 16.5], [4.732, 3.438, 14.261], [3.617, 4.05, 16.945], [6.152, 0.732, 17.272], [8.841, 8.024, 15.57], [6.971, 10.239, 14.675], [9.649, 8.642, 14.146], [2.698, 9.248, 14.84], [9.035, 9.115, 19.794], [8.65, 9.198, 16.898], [4.949, 4.251, 15.902], [4.59, 2.053, 13.565], [3.952, 4.595, 13.472], [5.208, 5.879, 15.466], [4.453, 0.64, 14.3], [9.468, 6.638, 16.164], [5.57, 7.355, 14.947], [1.126, 3.294, 16.465], [10.401, 6.554, 12.752], [1.313, 4.546, 15.29], [10.03, 3.604, 20.36], [6.088, 2.186, 17.758], [7.237, 3.941, 21.043], [7.233, 7.627, 15.266], [10.209, 7.42, 18.361], [7.201, 2.162, 12.139], [1.567, 1.58, 16.711], [8.749, 0.035, 20.29], [2.987, 0.243, 14.669], [10.429, 4.421, 14.257], [9.588, 4.838, 17.843], [6.165, 3.437, 16.68], [5.599, 9.784, 13.942]]}, "run_times": ["melt and quench of 2 cells with the learned potential PET-MAD, 64 runs (177 atoms): 2,160 to 5,797 s each on 4 vCPUs (AMD EPYC, Intel Xeon).", "r²SCAN relaxation, 128 runs (177 atoms): 133 to 955 s each on 16 vCPUs (AMD EPYC, Intel Xeon).", "HSE06 single point, 4 runs (177 atoms): 702 to 1,275 s each on 16 vCPUs (AMD EPYC, Intel Xeon)."]}